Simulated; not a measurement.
{"step": "Zr(N(CH3)2)2(Cp)* → Zr(N(CH3)2)(Cp)* + N(CH3)2*", "abbreviations": {"Cp": "cyclopentadienyl, C5H5"}, "face": "D0₂₃-ZrAl₃(110)", "about": "Part of a network of reactions for the thermal atomic layer deposition of ZrAl3 on itself. The slab was cut from the crystal at rev-vdW-DF2's lattice (a = 4.007, c = 17.296 Å), and is 8.6 Å thick, with its lowest 57% of atoms held and Al outermost. In rev-vdW-DF2 it had the lowest surface energy of 26 endings of 5 low-index faces that aren't polar, each in its smallest cell, at chemical potentials midway between those of the film's equilibria with its two neighbouring solids. In rev-vdW-DF2's tests of this slab with Cl, CO and an adatom, a finer k-mesh than the energies' moved an energy of adsorption by up to 0.03 eV (1.9%), a wider cell (where the site was the same) by 0.01 eV (0.7%), and more held layers by 0.05 eV (3.6%), where the percentages are of those energies' mean size. The film is taken to be this form of the crystal, though it may grow in another, or be amorphous.", "method": "Plane-wave PAW DFT in our DFT code. rev-vdW-DF2 made the structures and vibrations, from starts that learned potentials proposed, and r²SCAN+rVV10, optB88-vdW and RPBE are single points on those structures. optB88-vdW is close kin to rev-vdW-DF2, so their agreement shows little, and RPBE has no dispersion, so it binds large fragments too weakly. A star marks what is adsorbed. Each fragment is alone in its cell on a clean face, where a film that grows is crowded and rough. Energies are electronic, with no zero-point energy unless they say so. The slab is Al110Zr30, with its lowest 80 atoms held, in a cell of 2.45 nm² by 27.5 Å, with a dipole correction. Its k-mesh is 2×2 shifted for structures and 2×2 shifted for energies, which are extrapolated from a Gaussian smearing of 0.2 eV. Each energy had a search for lower electronic states. rev-vdW-DF2's also tested for a magnet, and the other methods have spin only where it found one. Wavenumbers are with the slab held still, so by the reduced mass the stretch of a bond to one of its atoms is too low, by up to about half where that atom is much the lighter. Reactants and products are each at their lowest found, and apart, from runs that aren't among those timed here. Atoms count as bonded within 1.22 times the sum of their covalent radii plus 0.1 Å, and hollows of different stacking aren't told apart.", "search": "The learned potential PET-MAD began 18 scans and 40 guesses with the bonds half made, and refined the lowest, which it also tried at 24 other places. Another learned potential climbed from 32 copies of the lowest tops. DFT tried 4 of the lowest paths, and a lower one may exist. Moves between sites and conformers are taken to be faster than the step. One calculator jumped between all these structures, which is the likely cause of any warning on its trajectory's energy.", "known_errors": ["Against 15 barriers of small molecules on Ru, Rh, Ir and NiAl, derived from measurements (three are those of functionals that match molecular beams, one of them RPBE), the mean absolute error was 0.41 eV (46% of the mean size) in rev-vdW-DF2, 0.50 (55%) in r²SCAN+rVV10, 0.35 (39%) in optB88-vdW and 0.16 (18%) in RPBE. On average rev-vdW-DF2 put the 7 from the gas 0.56 eV (77%) too low, the 5 splittings on the surface 0.29 eV (31%) too low and the 3 recombinations 0.28 eV (22%) too high. In rev-vdW-DF2, 29 differences between them of over 0.2 eV (0.87 on average) were 58% off, and 86% had the right sign. So rev-vdW-DF2 missed our pass mark (0.2 eV and 25%, with differences under 50% off and 85% right in sign). RPBE met it. Trends between faces are barely tested. No measured case had a halogen, a precursor or a large ligand, or was on Mo or a silicide.", "In all 26 whole reactions that were checked against tabulated enthalpies (of metal halides, carbonyls and RuO₄), all four methods put the way from the gaseous precursor to the film too far uphill, by a mean 1.6 to 1.9 eV a molecule (47% to 57% of the mean size). Their spread doesn't show this error, and how it's shared among the steps is unknown.", "A random 162 steps were searched again on PET-MAD alone, about three times as hard and from another seed. In rev-vdW-DF2 its top was over 0.1 eV lower (about 14% of a typical barrier) in 24, and that much higher in 11. Only 10 of the lower ones were converged saddles that lead to the products, and those were at most 0.5 eV lower.", "As a test of the program alone, VASP made r²SCAN+rVV10 single points on the same structures for 1099 steps of smaller fragments without spin. Its barriers differed from our DFT code's by a mean 0.004 eV (0.6% of their mean size), and by at most 0.03."], "outcome": "The top is a saddle that was converged on DFT's forces, with a negative curvature along its mode. DFT relaxations from its two sides gave the structures before and after it. Those could stop at 0.05 eV/Å, so either may be a shelf and no true minimum.", "top_above_the_reactants_eV": {"rev-vdW-DF2": 0.81, "r²SCAN+rVV10": 0.94, "optB88-vdW": 0.8, "RPBE": 0.66, "range": "0.28 eV, 35% of their mean size (0.14 eV without RPBE)"}, "reaction_energy_eV": {"rev-vdW-DF2": -0.78, "r²SCAN+rVV10": -0.81, "optB88-vdW": -0.74, "RPBE": -1.02, "range": "0.28 eV, 33% of their mean size (0.07 eV without RPBE)", "signs": "agree"}, "rates": {"about": "By transition-state theory, at kT/h over the highest in free energy of the top and the two sides, with no tunnelling, diffusion or count of equivalent paths. Where two fragments meet, a constant is per site, and is to be multiplied by both coverages. The adsorbate's atoms vibrate harmonically on a rigid slab, with imaginary modes and those under 50 cm⁻¹ raised to that, which understates the entropy of what is loosely bound.", "°C": [200, 300, 400], "forward": {"rev-vdW-DF2_zero_point_change_to_the_top_eV": -0.07, "rev-vdW-DF2_prefactor_over_the_top_at_300_°C_per_s": "3.5e+13", "log10_rate_constant_per_s": {"rev-vdW-DF2": [5.6, 7.0, 8.1], "r²SCAN+rVV10": [4.2, 5.9, 7.1], "optB88-vdW": [5.7, 7.2, 8.2], "RPBE": [7.1, 8.3, 9.1], "range": [2.9, 2.4, 2.0], "range_without_RPBE": [1.5, 1.3, 1.1]}}, "backward": {"rev-vdW-DF2_zero_point_change_to_the_top_eV": -0.04, "rev-vdW-DF2_prefactor_over_the_top_at_300_°C_per_s": "7.3e+12", "log10_rate_constant_per_s": {"rev-vdW-DF2": [-3.8, -0.8, 1.2], "r²SCAN+rVV10": [-5.5, -2.2, 0.0], "optB88-vdW": [-3.2, -0.4, 1.6], "RPBE": [-4.7, -1.6, 0.6], "range": [2.3, 1.8, 1.6], "range_without_RPBE": [2.3, 1.8, 1.6]}}}, "in_rev-vdW-DF2": {"apart": {"Zr(N(CH3)2)2(Cp)*": "Zr to 5 Al; N to 1 Al (×2)", "Zr(N(CH3)2)(Cp)*": "Zr to 5 Al; N to 1 Al", "N(CH3)2*": "N to 2 Al"}, "along_the_path": {"before": {"eV_against_the_top_on_the_structures_mesh": -0.73, "parting_Zr1–N15_Å": 2.33, "bonded": "Zr to 4 Al and 1 Zr; N to 1 Al (×2)"}, "top": {"eV_against_the_top_on_the_structures_mesh": 0.0, "parting_Zr1–N15_Å": 3.86, "bonded": "Zr to 4 Al and 1 Zr; N to 1 Al (×2)"}, "after": {"eV_against_the_top_on_the_structures_mesh": -0.64, "parting_Zr1–N15_Å": 4.17, "bonded": "Zr to 4 Al and 1 Zr; N to 1 Al; N to 2 Al"}}, "at_the_top": {"bonds_to_the_slab_Å": {"Zr1–Al(s)": [2.79, 2.97, 3.23, 3.31], "Zr1–Zr(s)": [3.06], "N6–Al(s)": [2.01], "N15–Al(s)": [1.88]}, "own_bonds_Å": {"Zr1–N6": 2.27, "C2–N6": 1.47, "N6–C7": 1.48, "C11–N15": 1.46, "N15–C16": 1.45, "Zr1–C20": 2.54, "Zr1–C22": 2.54, "C20–C22": 1.42, "Zr1–C24": 2.51, "C22–C24": 1.42, "Zr1–C26": 2.49, "C24–C26": 1.42, "Zr1–C28": 2.51, "C20–C28": 1.42, "C26–C28": 1.42}, "bader_charge_e": -0.77, "bader_charges_e": {"Zr1": 1.36, "C2": 0.29, "N6": -1.36, "C7": 0.3, "C11": 0.32, "N15": -1.37, "C16": 0.34, "C20": -0.15, "C22": -0.18, "C24": -0.16, "C26": -0.15, "C28": -0.15}, "work_function_eV": {"clean": 4.21, "with_it": 3.79}, "d_band_centre_of_the_bonded_atoms_when_clean_eV": 1.24, "largest_move_of_a_slab_atom_Å": 0.25, "wavenumbers_cm-1": "69i 54 65 68 69 94 99 109 125 131 139 166 185 208 223 235 246 248 259 266 280 300 309 333 418 470 492 589 593 759 767 787 823 824 862 871 892 936 994 999 1018 1037 1041 1050 1064 1067 1094 1107 1112 1121 1133 1197 1219 1239 1348 1352 1377 1384 1401 1404 1407 1411 1416 1420 1425 1430 1435 1438 1445 1458 2827 2838 2863 2867 2874 2880 2918 2934 2971 2984 2997 3015 3098 3110 3127 3142 3148", "structure_Å": "Zr1 0.00 0.00 1.51; C2 2.96 -0.38 2.54; H3 2.66 -0.49 3.60; H4 2.86 -1.35 2.04; H5 4.03 -0.10 2.52; N6 2.15 0.64 1.86; C7 2.42 1.95 2.49; H8 2.17 1.93 3.56; H9 1.84 2.74 2.00; H10 3.50 2.20 2.39; C11 -0.55 -4.65 2.56; H12 -1.48 -4.71 1.97; H13 -0.17 -5.68 2.72; H14 -0.81 -4.24 3.56; N15 0.44 -3.81 1.90; C16 1.62 -3.70 2.73; H17 2.44 -3.20 2.20; H18 1.98 -4.70 3.05; H19 1.43 -3.12 3.67; C20 -2.11 0.73 2.71; H21 -2.90 1.22 2.14; C22 -2.00 -0.67 2.93; H23 -2.73 -1.43 2.64; C24 -0.82 -0.90 3.70; H25 -0.47 -1.87 4.05; C26 -0.22 0.36 3.96; H27 0.68 0.52 4.54; C28 -1.02 1.37 3.35; H29 -0.83 2.44 3.37; Zr(s) -0.05 -0.57 -1.50; Al(s) -2.35 -1.59 -0.04; Al(s) -0.01 -3.06 0.23; Al(s) -0.14 2.22 -0.18; Al(s) 2.38 0.65 -0.14"}}, "notes": ["Whatever has over nine atoms other than H is in a wider cell than the rest. Each energy is taken against its own cell's clean slab."], "run_times": ["a search for a fragment's poses with the learned potential PET-MAD (169 atoms): 1,397 s on 16 vCPUs (AMD EPYC).", "a search for a step's saddles with the learned potential PET-MAD (169 atoms): 3,141 s on 16 vCPUs (AMD EPYC).", "rev-vdW-DF2 search for a saddle and its ends in our DFT code, with the learned potential PET-MAD choosing the steps, 2 runs (169 atoms): 1,084 to 2,694 s each on 16 vCPUs (AMD EPYC).", "rev-vdW-DF2 relaxation of a slab in our DFT code (140 atoms): 65 s on 16 vCPUs (AMD EPYC).", "rev-vdW-DF2 single point on a slab in our DFT code, with a search for lower electronic states, 3 runs (140 to 169 atoms): 54 to 462 s each on 16 vCPUs (AMD EPYC).", "r²SCAN+rVV10 single point on a slab in our DFT code, with a search for lower electronic states, 2 runs (140 to 169 atoms): 245 to 318 s each on 16 vCPUs (Intel Xeon).", "optB88-vdW single point on a slab in our DFT code, with a search for lower electronic states, 2 runs (140 to 169 atoms): 87 to 306 s each on 16 vCPUs (Intel Xeon).", "RPBE single point on a slab in our DFT code, with a search for lower electronic states, 2 runs (140 to 169 atoms): 33 to 53 s each on 16 vCPUs (AMD EPYC).", "searches for saddles and their ends with a learned potential, and not DFT (169 atoms): 28 s on one shared H100.", "rev-vdW-DF2 force constants of an adsorbate by finite differences in our DFT code, 5 runs (169 atoms): 1,315 to 2,590 s each on 16 vCPUs (AMD EPYC, Intel Xeon)."]}